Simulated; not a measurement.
{"material": "amorphous Zn₀.₉Al₀.₁O₀.₇₆N₀.₁₉ on Si", "family": "amorphous insulators on silicon, germanium and other cubic channels", "design": {"channel": "Si", "host": "Zn", "guest": "Al", "share": 0.1, "nitrogen": 0.2}, "what": "band alignment of amorphous Zn₀.₉Al₀.₁O₀.₇₆N₀.₁₉ and Si(001), as the mean of 10 stacks", "method": "A stack is periodic, with two abrupt interfaces on Si(001), and has no native oxide, interlayer, hydrogen or fixed charge. The insulator has just enough extra anions to take the electrons of the faces' cut bonds. The insulator was melted and quenched between the faces by the learned potential PET-MAD, with every mass set to 25 u, under restraints that keep the channel whole, its back bonds free of anions, the anions apart and the film unpolarised. Then r²SCAN relaxed it for up to about eight steps at one k-point, with the channel's inner planes held, and lined up the two sides by the potentials at their atoms. The insulator's edges are medians over 6 cells of the glass alone, which PET-MAD quenched and r²SCAN relaxed. They are from PBE0 with 1/ε∞ of exact exchange, in one snapshot of PET-MAD's zero-point and 300 K vibrations. The channel's edges are HSE06's at r²SCAN's lattice, with the valence edge raised as spin–orbit coupling raises r²SCAN's. The code is our DFT code, but for the channel's lattice and spin–orbit shift and the glass's ε∞, which are VASP's. The optical permittivity is from r²SCAN in VASP.", "check_against_measurements": {"summary": "This method failed its check, against internal photoemission from one group on 12 channels and photoemission from seven groups on silicon. Between channels, a change in the insulator's conduction edge over the channel's valence edge was 0.68 eV off (root mean square), where 0.5 was allowed and predicting no change gives 0.70. A change of insulator was 0.69 eV off for electrons, against 0.64, and 0.87 for holes, against 0.92. Without silica, both were about twice as far off as predicting no change. Against internal photoemission, the conduction edges of insulators other than silica lay 0.5 eV too low on silicon, on average, and 0.5 eV too high on germanium. Barriers for holes were 0.7 eV too high on average, and Al₂O₃'s and HfO₂'s on silicon 0.9 to 2.3 eV too high. Nine of the alloy channels weren't compared, SiGe among them. The channel's gap, which the barrier for electrons subtracts, is unchecked, as are the density, the permittivity and the bonds.", "properties": {}}, "caveats": ["The potential feels no long-range field, and it sets where the ions near the interface end up, and so the interface's dipole. Melting eight pairs again in r²SCAN moved their mean barriers by up to 0.7 eV, and the standard errors leave that out.", "A stack has a gap if r²SCAN gives it over 0.3 eV at its one k-point. The others are averaged in, and the mean is unsound if they are the majority.", "By our own rule, a cell is partly crystallised if its cations' strongest Bragg peak is over half a perfect crystal's. Glassy ones have 0.15 to 0.4 of it, and some lie between.", "The hybrid's gaps of these glasses can miss those of real films by about 2 eV either way. Silica's is 9.9 eV against a measured 8.9 (Afanas'ev and Stesmans, 2000)."], "percent_of_stacks_with_a_gap": 30.0, "channel_gap_ev": 1.117, "values": {"electron_barrier_ev": null, "hole_barrier_ev": null, "insulator_gap_ev": 2.456, "density_g_cm3": 4.855, "optical_permittivity": 4.455}, "standard_errors_of_sampling": {"electron_barrier_ev": 0.096, "hole_barrier_ev": 0.096, "insulator_gap_ev": 0.038, "density_g_cm3": 0.047, "optical_permittivity": 0.089}, "standard_deviation_between_stacks_ev": 0.282, "with_the_glass_edges_from": {"r2scan": {"electron_barrier_ev": null, "hole_barrier_ev": null}, "hse06": {"electron_barrier_ev": null, "hole_barrier_ev": null}, "dielectric_dependent_pbe0_at_rest": {"electron_barrier_ev": null, "hole_barrier_ev": null}}, "partly_crystallised_but_counted_with_the_rest": {"stacks": "0 of 10", "cells_of_the_glass": "0 of 6"}, "definitions": "The barrier for holes is the channel's valence edge less the insulator's, and that for electrons is the insulator's conduction edge less the channel's. By our own rule, the glass's valence edge passes over one filled level for every 20 anions, which in oxides usually puts it 0.2 to 0.7 eV under the highest, and with nitrogen can put it further. Its conduction edge passes over up to as many empty levels that are spread over fewer than ten atoms.", "notes_on_the_results": {"why_null": "Most of this design's stacks have no gap, so charge can cross their interfaces and pin the line-up. The mean barriers are left null, as are those of each stack with no gap."}, "run_times": ["r²SCAN and HSE06 on the channel's crystal in our DFT code (8 atoms): 26 s on 16 vCPUs (Intel Xeon).", "melt, quench and vibrations of the glass with PET-MAD, 6 runs (137 atoms): 1,464 to 2,942 s each on 4 vCPUs (AMD EPYC, Intel Xeon).", "r²SCAN relaxation of the glass in our DFT code, 6 runs (137 atoms): 277 to 1,744 s each on 16 vCPUs (Intel Xeon).", "levels of the glass in our DFT code, once with HSE06 and twice with dielectric-dependent PBE0, 6 runs (137 atoms): 796 to 1,626 s each on 16 vCPUs (Intel Xeon).", "melt and quench of the insulator on the channel with PET-MAD, 10 runs (259 atoms): 1,018 to 1,546 s each on 16 vCPUs (AMD EPYC, Intel Xeon).", "r²SCAN relaxation of the stack in our DFT code, 10 runs (259 atoms): 207 to 738 s each on 16 vCPUs (AMD EPYC, Intel Xeon)."]}